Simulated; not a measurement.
{"series": "Selective deposition: CoCp₂ [bis(cyclopentadienyl)cobalt], with no inhibitor, on two surfaces. The first is each member in turn, and the second is amorphous SiO₂ with 4.1 OH per nm²", "what_changes": "the first surface", "about": "These values are gathered from the members' own records, and the series may have further members that aren't given here. A pair of members is compared in the methods that have both. The methods disagree on it if two put it in opposite orders, each by more than any stated margin, and it's otherwise too close to tell if one is within that margin. Signs are counted likewise. A percentage is null where the mean size is within the margin. Agreement between methods doesn't show that they're right.", "quantities": [{"quantity": "log₁₀ of the precursor's uptake on the first surface over that on the second, at 250 °C", "methods_and_checks": ["Plane-wave PAW DFT, on periodic slabs. Learned potentials quenched any glass and proposed the poses and paths, and r²SCAN+rVV10 refined the lowest, so it gives the structures, bond lengths and charges. The other functionals' energies are single points on those structures, with hybrids only where the slab has a gap. A lower pose or path may exist, and only a few sorts of first reaction were searched. Rates are by transition-state theory, with the precursor at 10 Pa, and some vibrations only estimated. They can't exceed the collisions, so methods that reach that limit agree whatever their barriers. The precursor's uptake is how often an empty site gains it for at least a second. Where the bound molecule stays that long, every collision is assumed to count, less any that a calculated saddle before that state turns back. Otherwise it's the collisions times the chance of its likeliest reaction that leaves its central atom there. It has a range where a product can fall back or carry that atom off, or where the whole molecule, if it ignored its neighbours, would fill most sites but leaves within a second, as the further step that uses that state up takes a second or no time. Where r²SCAN+rVV10 has a by-product leave within that second, its calculated exit is the further step, and gives no range. A method that gives a member such a range has no value for it, so the tallies leave it out, and can overstate the agreement. An H that splits off on a metal is assumed not to return. rev-vdW-DF2 and optB88-vdW are close kin, so their agreement shows little. A star marks what is bound to the surface, and ·H a molecule or ligand that has taken up a hydrogen. This method's transition states missed our check against measurements: r²SCAN+rVV10 put 18 of 19, mostly of small molecules on silicon and metals, lower against the gas than experiments do, and was off by 0.38 eV on average (76% of their mean size, or 3.7 decades in a rate at 250 °C), and rev-vdW-DF2 by 0.30 eV (59%). A second check judged r²SCAN+rVV10's mean errors by pass marks that we fixed beforehand. Its measurements are mostly of small molecules, and its desorptions mostly of weakly bound ones, near 200 K. The 55 free-energy barriers to desorption from metals were 22% off, mostly too high, which passes, but is no better than guessing one value for all (rev-vdW-DF2 was 30% off, mostly too low, and misses). Without Au and Ag r²SCAN+rVV10's error is 32%, which would miss. The 31 on bare oxides and graphite were 18% off, which passes (rev-vdW-DF2 was 29% off, and misses). The 20 prefactors of desorption were 1.5 decades off, mostly too high, which only just passes, but is no better than guessing one value for all. The 16 free-energy barriers to a first reaction on metals were 26% off, mostly too low, which misses (rev-vdW-DF2 was 26% off, mostly too low, and misses). The 14 free-energy barriers to a layer's decomposition on metals were 51% off, mostly too high, which misses, and is no better than guessing one value for all (rev-vdW-DF2 was 50% off, and misses). The worst was four times too high, in a perfect layer that left its fragments no free site, and 3 more layers gave no value. The 10 chances that a precursor reacts at a collision were 4.2 decades off, too high in 8, which misses, and is no better than guessing one value for all (rev-vdW-DF2 was 4.0 decades off, too high in 8, and misses). About half of those references are our estimates from the dose that saturates a face, whereas the calculation is for its best site. The 12 chances that H₂ or CH₄ reacts at a collision with a metal were 1.6 decades off, too high in 12, which passes (rev-vdW-DF2 was 1.0 decades off, too high in 10, and passes). The 43 full layers' densities were 27% off, which misses. On metals the outcome was right for 42 of 43 molecules that react on heating, and 18 of 27 that leave whole, which misses. Another 5 of its slowest cases hadn't ended. No rate was checked for a precursor of Mo, Ru or Hf, on a native oxide, or for any precursor on a layer. Such calculations failed our test of whether they predict a measured selectivity. A kinetic rule, which we fixed beforehand, turned their energies into a call of growth on one surface, on the other, or with no selectivity. It was right for 22 of 50 published cases (44%), where always saying “no selectivity” is right for 25. Of the 25 selective cases it got 6 and had 3 backwards, and it called 9 of the other 25 selective. Where all the functionals agreed it was right for 19 of 38. On 24 further cases it got 11, as does that same guess. This tests the slabs, the energies and that rule together, and says nothing of any one energy's accuracy. The simpler comparisons of rates that are given here weren't tested themselves, and neither they nor the methods' agreement should be read as a forecast of whether or where a film grows. Each surface is one small, ideal patch, which is taken to stay as it is. A rate is that of the most reactive site that was found, however scarce, so a face with few such sites can seem as reactive as one with many. Steps, grain boundaries, dirt, later reactions, the precursor's decomposition in the gas and the growth of nuclei are left out, so a ratio of first steps' rates isn't a film's selectivity."], "members": [{"member": "Cu₂O(100) with 5.6 bridging OH per nm² (a model of copper's native oxide)", "note": "By r²SCAN+rVV10, on oxidised Cu the precursor is taken up by reacting (O–H* + CoCp₂ → O–Co(C₅H₅)* + CpH), at about 10^-5 s⁻¹. On SiO₂ the precursor is taken up by reacting (O–H* + CoCp₂ → O–Co(C₅H₅)* + CpH), at about 10^-1 s⁻¹. Its calculated uptake is at least tenfold faster on SiO₂ by all 4 methods. It's under 10^-4 s⁻¹ on both by rev-vdW-DF2. Its reaction on oxidised Cu has these doubts. The total spin changes on its way, and that crossing wasn't calculated. Its reaction on SiO₂ has these doubts. The total spin changes on its way, and that crossing wasn't calculated.", "r²SCAN+rVV10": -3.7, "rev-vdW-DF2": -2.7, "optB88-vdW": -4.0}, {"member": "a disordered RuO₂ layer on Ru(0001), with 3.8 OH per nm² (a model of ruthenium's native oxide)", "note": "By r²SCAN+rVV10, on oxidised Ru the precursor binds by 2.3 eV and stays, and is assumed to be taken up at every collision, which is an upper limit, as any barrier on its way in is left out. On oxidised Ru it has no bond, and is held only as an ion (+0.9 e), so that binding probably weakens as more arrive, and no hybrid checked it. On SiO₂ the precursor is taken up by reacting (O–H* + CoCp₂ → O–Co(C₅H₅)* + CpH), at about 10^-1 s⁻¹. Its calculated uptake is at least tenfold faster on oxidised Ru by all 3 methods. Its binding on oxidised Ru has these doubts. The bound molecule is an ion, with a Bader charge of +0.9 e and no bond to the face. Its periodic images repel it, so a lone one would bind more strongly. Its reaction on SiO₂ has these doubts. The total spin changes on its way, and that crossing wasn't calculated.", "r²SCAN+rVV10": 5.3, "rev-vdW-DF2": 9.1, "optB88-vdW": 5.6}, {"member": "bare Co(0001)", "note": "By r²SCAN+rVV10, on Co(0001) the precursor binds by 1.9 eV and stays, and is assumed to be taken up at every collision, which is an upper limit, as any barrier on its way in is left out. On Co(0001) its bound state already has a bond far longer than in the gas, and so is partly reacted. On SiO₂ the precursor is taken up by reacting (O–H* + CoCp₂ → O–Co(C₅H₅)* + CpH), at about 10^-1 s⁻¹. Its calculated uptake is at least tenfold faster on Co(0001) by all 3 methods. Its binding on Co(0001) has these doubts. The bound molecule comes within 2.1 Å of its periodic image, so its energy includes that contact. The bound molecule has a bond far longer than in the gas (Co–C, by 62%), so it's only loosely called whole. Its binding, and the barriers that count from it, are those of a molecule that has already opened or partly come apart. Its reaction on SiO₂ has these doubts. The total spin changes on its way, and that crossing wasn't calculated.", "r²SCAN+rVV10": 5.3, "rev-vdW-DF2": 9.1, "optB88-vdW": 5.6}, {"member": "bare Cu(111)", "note": "By r²SCAN+rVV10, on Cu(111) the precursor is taken up by reacting (CoCp₂ → C₁₀H₉Co* + H*, by C–H scission), at about 10^1 s⁻¹. On Cu(111) that holds only if the H that it loses doesn't return. On SiO₂ the precursor is taken up by reacting (O–H* + CoCp₂ → O–Co(C₅H₅)* + CpH), at about 10^-1 s⁻¹. Its calculated uptake is at least tenfold faster on Cu(111) by r²SCAN+rVV10 and rev-vdW-DF2, but within tenfold on the two by optB88-vdW. Its reaction on Cu(111) has these doubts. Its reaction energy is that of a lower form of the product, to which no way was calculated. Its reaction on SiO₂ has these doubts. The total spin changes on its way, and that crossing wasn't calculated.", "r²SCAN+rVV10": 1.6, "optB88-vdW": 0.6}, {"member": "bare Mo(110)", "note": "By r²SCAN+rVV10, on Mo(110) the precursor binds by 4.4 eV and stays, and is assumed to be taken up at every collision, which is an upper limit, as any barrier on its way in is left out. On Mo(110) its bound state already has a bond far longer than in the gas, and so is partly reacted. On SiO₂ the precursor is taken up by reacting (O–H* + CoCp₂ → O–Co(C₅H₅)* + CpH), at about 10^-1 s⁻¹. Its calculated uptake is at least tenfold faster on Mo(110) by all 3 methods. Its binding on Mo(110) has these doubts. The bound molecule comes within 2.8 Å of its periodic image, so its energy includes that contact. The bound molecule has a bond far longer than in the gas (Co–C, by 67%), so it's only loosely called whole. Its binding, and the barriers that count from it, are those of a molecule that has already opened or partly come apart. Its reaction on SiO₂ has these doubts. The total spin changes on its way, and that crossing wasn't calculated.", "r²SCAN+rVV10": 5.3, "rev-vdW-DF2": 9.1, "optB88-vdW": 5.6}, {"member": "bare TiN(100)", "note": "By r²SCAN+rVV10, on TiN(100) the precursor is taken up by reacting (CoCp₂ → Co(C₅H₅)* + C₅H₅*), at very roughly 10^3 s⁻¹. On TiN(100) the top is approximate, so the rate is rough. On TiN(100) part of that reaction's way has no calculated top, so the rate may be too high. On SiO₂ the precursor is taken up by reacting (O–H* + CoCp₂ → O–Co(C₅H₅)* + CpH), at about 10^-1 s⁻¹. Its calculated uptake is at least tenfold faster on TiN(100) by all 3 methods. Its reaction on TiN(100) has these doubts. Its top is a saddle that a separate search of ours found, and wasn't converged again here. Its reaction energy is that of a lower form of the product, to which no way was calculated. Its reaction on SiO₂ has these doubts. The total spin changes on its way, and that crossing wasn't calculated.", "r²SCAN+rVV10": 4.5, "rev-vdW-DF2": 4.0, "optB88-vdW": 3.1}]}, {"quantity": "the precursor's binding energy on the first clean surface less that on the second, in eV, which is negative where the first binds it more strongly"}]}